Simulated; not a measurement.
{"formula": "Ag6Au5Sb", "space_group": "Immm", "property": "relaxed structure and formation energy", "method": {"name": "r²SCAN", "program": "dft", "known_error": "On alloys and other crystals with few anions or none in our tests, it missed measured formation enthalpies by 0.05 eV per atom and volumes by 1.5% on average. Its competing phases and elements may have used any of our builds. Put on one zero, their energies agreed within 0.13 meV per atom in nine of ten, but about one magnetic run in fifty ended in another state."}, "notes": ["A learned potential took the relaxation's first steps, and DFT finished it. No distortion of lower symmetry was looked for, except any that an order of spins or orbitals brings, so the crystal may be unstable against one.", "The values with spin–orbit coupling rest on a further run, with no atom moved. All the others leave it out.", "The hull is built from a list of measured and predicted phases of these elements, in the same method. Most of those were relaxed by a learned potential and then loosely by DFT, which in a few left the potential's cell as it was.", "In our tests the cohesive energies of 22 transition metals missed by 0.4 eV per atom on average, and a compound carries its elements' errors in proportion.", "The states at the Fermi level are averaged over about 0.1 eV.", "A label such as Ag1 counts that element's sites, in the structure's order.", "The formation energy is relative to fcc Ag, fcc Au and rhombohedral Sb.", "Our list of phases has no other structure of this formula, so none was compared."], "structure": {"cell": {"a": 4.148, "b": 8.415, "c": 12.383}, "sites": [["Ag", "4g", 0, 0.2413, 0], ["Ag", "8l", 0, 0.2543, 0.3309], ["Au", "2b", 0, 0.5, 0.5], ["Au", "4i", 0, 0, 0.1663], ["Au", "4j", 0.5, 0, 0.3302], ["Sb", "2c", 0.5, 0.5, 0]], "relaxed_in": "r²SCAN", "before_relaxation": {"source": "a calculated one from the Alexandria database", "space_group": "Immm", "cell": {"a": 4.18, "b": 8.416, "c": 12.654}, "sites": [["Ag", "4g", 0, 0.2417, 0], ["Ag", "8l", 0, 0.2546, 0.3313], ["Au", "2b", 0, 0.5, 0.5], ["Au", "4i", 0, 0, 0.1675], ["Au", "4j", 0.5, 0, 0.3312], ["Sb", "2c", 0.5, 0.5, 0]]}}, "values": {"formation_energy_eV_per_atom": -0.033, "energy_above_hull_meV_per_atom": 39, "cohesive_energy_eV_per_atom": 3.11, "band_gap_eV": 0.0, "states_at_fermi_level_per_eV_per_atom": 0.26, "unenhanced_sommerfeld_coefficient_mJ_per_K2_per_mol_of_atoms": 0.61, "density_g_per_cm3": 13.48, "volume_Å3_per_atom": 18.01, "magnetic_order": "none", "formation_energy_with_spin_orbit_eV_per_atom": -0.028, "band_gap_with_spin_orbit_eV": 0.0, "states_at_fermi_level_with_spin_orbit_per_eV_per_atom": 0.27, "dimensions_of_bonding": 3, "is_polar": false, "nearest_neighbours_Å": {"Ag–Au": 2.87, "Au–Sb": 2.95}, "neighbours": {"Ag1": "6 Au (2 at 2.89, 2 at 2.90 and 2 at 3.03 Å), 4 Ag at 2.95 Å and 2 Sb at 3.01 Å [cuboctahedron]", "Ag2": "7 Au at 2.87 to 2.98 Å, 4 Ag (2 at 2.89 and 2 at 2.95 Å) and 1 Sb at 2.99 Å [cuboctahedron]", "Au1": "8 Ag (4 at 2.90 and 4 at 2.94 Å) and 4 Au at 2.92 Å [cuboctahedron]", "Au2": "8 Ag (2 at 2.89, 4 at 2.93 and 2 at 2.96 Å) and 4 Au (2 at 2.90 and 2 at 2.92 Å) [cuboctahedron]", "Au3": "8 Ag (2 at 2.87, 4 at 2.98 and 2 at 3.03 Å), 2 Au at 2.90 Å and 2 Sb at 2.95 Å [cuboctahedron]", "Sb": "4 Au at 2.95 Å and 8 Ag (4 at 2.99 and 4 at 3.01 Å) [cuboctahedron]"}, "lowest_mixture_of_other_formulas": [{"formula": "Ag4Au3", "space_group": "Immm", "share_of_atoms": 0.875, "formation_energy_eV_per_atom": -0.074, "structure_is_from": "Alexandria"}, {"formula": "AuSb2", "space_group": "Pa-3", "share_of_atoms": 0.125, "formation_energy_eV_per_atom": -0.059, "structure_is_from": "the Materials Project"}], "energy_above_that_mixture_meV_per_atom": 39}, "notes_on_the_results": {"notes": ["No lower state came from starting with parallel spins."]}, "run_times": {"relaxation_and_ground_state": ["The learned potential PET-MAD, first guess at the structure, which DFT may not use (12 atoms): 9 s on 4 vCPUs (AMD EPYC).", "r²SCAN single point, 5 runs (12 atoms): from 12 s (144 k-points, light settings) to 32 s (400 k-points) on 4 vCPUs (AMD EPYC), summing to 1.8 min.", "r²SCAN relaxation, 2 runs (12 atoms, 6 steps): 13 s (189 k-points) and 24 s (400 k-points) on 16 vCPUs (AMD EPYC).", "r²SCAN single point with band energies (12 atoms, 288 k-points, bands at 193 k-points): 19 s on 16 vCPUs (AMD EPYC).", "r²SCAN single point with density of states (12 atoms, 128 k-points, 1,024-point k-mesh for the density of states): 10 s on 16 vCPUs (AMD EPYC).", "r²SCAN+SOC single point with density of states (12 atoms, 128 k-points, 1,024-point k-mesh for the density of states): 49 s on 16 vCPUs (AMD EPYC).", "Together these used 38 vCPU-minutes."]}}